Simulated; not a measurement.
{"material": "amorphous Al₇₄Zr₁₄Hf₁₂ oxynitride with 50% N", "family": "amorphous high-κ oxides", "design": {"base": "Al", "second": "Zr", "second_percent": 14, "third": "Hf", "third_percent": 12, "fourth": null, "fourth_percent": 0, "nitrogen": 50}, "nominal_atomic_percent": {"Al": 32.12, "Hf": 5.21, "N": 28.3, "O": 28.3, "Zr": 6.08}, "method": "The learned potential PET-MAD-S 1.6 cooled 6 melts of about 99 atoms (starting temperature 3400 to 3900 K) at 75 to 87 K/ps, with its pressure corrected to DFT's, to 45% of their starting temperature, and then to 300 K in a few ps. r²SCAN+rVV10 then relaxed each glass's atoms and volume at 0 K. Springs kept the hot anions from pairing. So fast a quench leaves more disorder than a real glass has, and the composition may really crystallise or unmix. VASP then calculated the cells in r²SCAN+rVV10 at one k-point, without spin. A cell counts as relaxed if no force is over 0.15 eV/Å. A learned potential proposes how the ions follow a strain or a field, and directions in which it slides are pinned. That can leave one cell's modulus a fifth too high. The moduli are Voigt's averages, an upper bound. Neighbours are counted within 1.32 times the cation's usual distance to its three nearest anions, and their means are over the cations. The mean bond length averages each kind of bond's median. The formation energy is from the elements' crystals and molecules, whose runs had their own cutoff and k-meshes, with no correction. The electrons' responses are plain r²SCAN's. The spectrum is of independent electrons on a finer mesh, with the empty bands raised by HSE06's shift. Tauc's line is fitted where α is 30,000 to 200,000 per cm, and no gap is given where it ends well below the cells' lowest transitions. The index is at 633 nm, from ε∞ in a finite field, with that spectrum's dispersion.", "check_against_measurements": {"summary": "Against measurements on dense films and bulk glasses of oxides and oxynitrides, this method's mean error, and its root-mean-square error in a change, were: density 1% low and 5% (45 cases); Young's modulus 18% low and 21% (29 cases); index 1% high and 3% (34 cases); dielectric constant κ 3% low and 37% (76 cases); Tauc gap 13% low and 23% (31 cases, and 1 with no value). Over amorphous materials of all sorts, they were 1% high and 2% for 50 bond lengths, and 1% high and 13% for 53 coordination numbers. No formation energy or thermal conductivity was compared.", "properties": {"density": {"bar": "met", "least_change_taken_as_resolved": "12%"}, "Young's modulus": {"bar": "missed, with an error in a change of 21% (23% among films), against a bar of 11% and 64% for predicting no change", "least_change_taken_as_resolved": "26%"}, "refractive index": {"bar": "missed, with an error in a change of 4.1% among films, against a bar of 3.5% and 19% for predicting no change", "least_change_taken_as_resolved": "7%"}, "dielectric constant κ": {"bar": "missed, with an error in a change of 37% (45% among films), against a bar of 15% and 90% for predicting no change", "least_change_taken_as_resolved": "57%"}, "Tauc gap": {"bar": "missed, with an error in a change of 23%, against a bar of 9% and 39% for predicting no change", "least_change_taken_as_resolved": "26%"}, "mean bond length": {"bar": "missed, with an error in a change of 2.7% among films, against a bar of 2% and 22% for predicting no change", "least_change_taken_as_resolved": "4%"}, "mean coordination number": {"bar": "missed, with an error in a change of 13% (15% among films), against a bar of 10% and 69% for predicting no change", "least_change_taken_as_resolved": "17%"}}}, "density_g_per_cm3": {"mean": 4.547, "standard_error": 0.037, "cells": 6}, "youngs_modulus_gpa": {"mean": 178.563, "standard_error": 5.715, "cells": 6}, "refractive_index": {"mean": 2.079, "standard_error": 0.008, "cells": 4}, "static_dielectric_constant": {"mean": 12.691, "standard_error": 0.635, "cells": 4}, "tauc_gap_ev": {"mean": 3.92, "standard_error": 0.031, "cells": 4}, "mean_coordination": {"mean": 4.591, "standard_error": 0.029, "cells": 6}, "mean_bond_length_angstrom": {"mean": 1.949, "standard_error": 0.003, "cells": 6}, "formation_energy_ev_per_atom": {"mean": -2.329, "standard_error": 0.003, "cells": 6}, "reuss_lower_bound_on_youngs_modulus_gpa": 168.547, "neighbours": {"Al": {"N": {"number": 2.358, "median_distance_angstrom": 1.88}, "O": {"number": 1.821, "median_distance_angstrom": 1.813}}, "Hf": {"N": {"number": 3.161, "median_distance_angstrom": 2.144}, "O": {"number": 2.516, "median_distance_angstrom": 2.116}}, "N": {"Al": {"number": 2.667, "median_distance_angstrom": 1.88}, "Hf": {"number": 0.583, "median_distance_angstrom": 2.144}, "Zr": {"number": 0.661, "median_distance_angstrom": 2.164}}, "O": {"Al": {"number": 2.072, "median_distance_angstrom": 1.813}, "Hf": {"number": 0.467, "median_distance_angstrom": 2.116}, "Zr": {"number": 0.593, "median_distance_angstrom": 2.167}}, "Zr": {"N": {"number": 3.083, "median_distance_angstrom": 2.164}, "O": {"number": 2.75, "median_distance_angstrom": 2.167}}}, "spectrum": {"note": "Near and below the gap it includes the defect states that so fast a quench leaves.", "photon_energy_ev": [2.9, 3.4, 3.9, 4.4, 4.9, 5.4, 5.9, 6.4, 6.9], "epsilon_2": [0.0, 0.0, 0.055, 0.279, 0.799, 1.753, 2.568, 3.18, 3.582]}, "notes_on_the_results": {"remarks": ["HSE06's highest filled and lowest empty levels at Γ, which may be a defect's, lie 4.07, 3.66, 3.67, 4.06 eV apart in the cells. It puts the six levels on each side of the gap 0.90 eV further apart, on average, than r²SCAN does.", "Tauc's line is fitted to the cells' mean r²SCAN spectrum of independent electrons, raised by that much, where α is 30,000 to 200,000 cm⁻¹. α first reaches 10,000 cm⁻¹ at 4.15 eV and 100,000 cm⁻¹ at 5.05 eV.", "The cells' own indices are 2.063, 2.079, 2.073, 2.101, and those cells' mean density is 4.505 g/cm³."]}, "run_times": ["melt and quench on the learned potential PET-MAD-S 1.6 (with VASP's single points, to correct its pressure), 6 runs (97 to 99 atoms): 4,768 to 5,236 s each on 4 vCPUs (AMD EPYC).", "r²SCAN+rVV10 relaxation in VASP, 6 runs (97 to 99 atoms): 202 to 486 s each on 16 vCPUs (AMD EPYC, Intel Xeon).", "r²SCAN response to a field in VASP, 4 runs (99 atoms): 1,154 to 1,724 s each on 16 vCPUs (AMD EPYC).", "r²SCAN+rVV10 force constants in VASP, 4 runs (99 atoms): 401 to 643 s each on 16 vCPUs (AMD EPYC, Intel Xeon).", "r²SCAN+rVV10 elastic constants in VASP, 6 runs (97 to 99 atoms): 644 to 1,126 s each on 16 vCPUs (AMD EPYC, Intel Xeon).", "HSE06 levels in VASP, 4 runs (99 atoms): 113 to 175 s each on 16 vCPUs (AMD EPYC, Intel Xeon).", "r²SCAN optical spectrum in VASP, 4 runs (99 atoms): 513 to 657 s each on 16 vCPUs (AMD EPYC)."]}